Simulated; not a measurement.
{"formula": "Ba2FeS3", "space_group": "Pnma", "property": "band gap", "method": {"name": "HSE06, without phonons or spin–orbit coupling", "program": "dft", "known_error": "In our tests on 44 magnetic insulators of 3d metals, HSE06 missed the measured gap, mostly an edge of absorption, by 0.7 eV on average, and was usually too wide."}, "notes": ["Whether the gap is direct is judged in the zone of the magnetic cell, which is twice as large as the crystal's primitive cell and folds its bands.", "HSE06 can open a false gap in a magnetic chalcogenide, pnictide or intermetallic compound of V, Cr, Fe, Co or Ni that is really a metal, or make a real gap far too wide: in one of our tests three times the measured one.", "The remaining notes are on the crystal's structure and ground state.", "r²SCAN's large moments can open a gap in a chalcogenide or pnictide of Fe, Co or Ni that is really a metal, as FeSe is, though a real gap may also be over twice as wide.", "r²SCAN+rVV10 can choose the wrong magnetic order, or give one to a crystal that really has none.", "r²SCAN puts the magnetic metals Cr, Fe and Co too low in energy beside many of their compounds, so this crystal's energy above the hull may be too high."], "structure": {"cell": {"a": 8.638, "b": 4.284, "c": 17.022}, "sites": [["Ba", "4c", 0.0891, 0.25, 0.2093], ["Ba", "4c", 0.2505, 0.25, 0.9527], ["Fe", "4c", 0.1276, 0.25, 0.6338], ["S", "4c", 0.1726, 0.25, 0.7698], ["S", "4c", 0.3648, 0.25, 0.5688], ["S", "4c", 0.4868, 0.25, 0.1054]], "relaxed_in": "r²SCAN+rVV10", "starting_structure": "a calculated one from the Open Quantum Materials Database"}, "values": {"band_gap_eV": 2.45, "gap_type": "direct", "least_direct_gap_eV": 2.45}, "ground_state": {"method": "r²SCAN+rVV10", "program": "dft", "energy_above_hull_meV_per_atom": 21, "band_gap_eV": 0.7, "magnetic_order": "antiferromagnetic"}, "notes_on_the_results": {"notes": ["The remaining notes are on the crystal's structure and ground state.", "Another structure of this formula, one from the Materials Project in space group Pnma too but with its atoms arranged differently, lies 10 meV per atom below the crystal."]}, "run_times": {"this_property": ["HSE06 single point with band energies (48 atoms, 4 k-points, bands at 7 k-points, spin-polarised): 5.4 min on 32 vCPUs (Intel Xeon)."]}}